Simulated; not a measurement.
{"formula": "ZrVTe4", "space_group": "P2/m", "property": "magnetocrystalline anisotropy and orbital moments", "method": {"name": "r²SCAN with spin–orbit coupling, in the projected form, by second variation, summed by tetrahedra", "program": "dft", "known_error": "On 20 ferromagnetic metals in our tests, given their measured structures and orders, it had the measured easy direction for 16 and the anisotropy constant within a factor of two for 10, but another order can reverse its sign. r²SCAN has no unique form for spins that can tilt. On 60 random magnets with small cells, in the DFT code but with smearing, older PAW data and coarser k-meshes, the spin–orbit part in its multicollinear form, which we trust less, differed from the projected form's by a median of 21%, and had the other sign for 6. In the projected form, second variation came within 10% of self-consistent runs for 56 of the 58 of those that had both."}, "notes": ["The anisotropy is for 0 K, and includes the dipolar energy. We haven't tested the orbital moments against measurements.", "An element's sites are numbered as they come in the structure.", "The remaining notes are on the crystal's structure and ground state.", "r²SCAN+rVV10 can give a metal moments that are too large, or that the real one lacks, and can choose the wrong order."], "caution": "Some of these results are doubtful; see the notes after them.", "structure": {"cell": {"a": 6.677, "b": 3.819, "c": 6.633, "beta": 90.16}, "sites": [["Zr", "1a", 0, 0, 0], ["V", "1e", 0.5, 0.5, 0], ["Te", "2m", 0.3467, 0, 0.7443], ["Te", "2n", 0.1777, 0.5, 0.2694]], "relaxed_in": "r²SCAN+rVV10", "starting_structure": "a calculated one, made by putting other elements into a structure from the Materials Project or the Crystallography Open Database and relaxing it with the learned potential PET-OMat"}, "values": {"anisotropy_constant_MJ_per_m3": 0.069, "anisotropy_energy_meV_per_magnetic_atom": 0.073, "easy_axis": "[1 0 0.16]", "hard_axis": "[−0.15 0 1]", "direction_is_clear_of_the_k_point_error": false, "spin_magnetisation_T": 0.1, "orbital_moments_μB": {"spins along [1 0 0.16]": {"Zr": -0.001, "V": -0.022, "Te1": 0.014, "Te2": 0.003}, "spins along b": {"Zr": 0.013, "V": -0.001, "Te1": 0.017, "Te2": 0.004}}}, "ground_state": {"method": "r²SCAN+rVV10", "program": "dft", "energy_above_hull_meV_per_atom": 74, "magnetic_order": "ferromagnetic"}, "notes_on_the_results": {"notes": ["Spin–orbit coupling is added to the collinear state by second variation. In r²SCAN the spin moments within atomic spheres are V 1.77, Te1 −0.12, Te2 −0.06 μB.", "The easiest direction comes out as [1 0 0.16]. Spins along b cost 0.073 meV per magnetic atom more, and along [−0.15 0 1], the hardest, 0.408. The barrier between the first two is K = 0.069 MJ/m³, to within about 0.092 from the k-points and how they are summed. K is too near its error, so which direction is easier isn't settled.", "In meV per magnetic atom, the energy along b less that along [1 0 0.16] is made of +0.058 from spin–orbit coupling in second variation with smearing, +0.022 from removing the smearing and −0.007 from the dipolar fields between the atoms (without a sample's shape). Half the change in each element's spin–orbit energy is Zr +0.004, V +0.070, Te +0.112. That splits what two elements cause together equally between them, and would add up to the first part if second order were exact. Here the shares add up to +0.186, which is far from it, so they are at best a rough guide to which element causes the anisotropy.", "Orbital moments are means over a site's atoms, projected on orthogonalised (Löwdin) atomic orbitals, in second variation, and positive where parallel to the atom's spin.", "The anisotropy field 2|K|/M would be 1.71 T and the hardness 2.90, but no field, magnetic hardness or energy product is given as a value, since K's sign isn't settled.", "The dipolar part is summed over the spin density of the run without spin–orbit coupling. It leaves out each atom's field on itself, taking an atom to be all the points that lie nearest to it. With touching spheres as the atoms, it would be −0.006 meV per magnetic atom, in place of −0.007.", "In its projected form, r²SCAN sees the spin density only along the direction that is being tested, so a tilt of the spins away from that direction has no exchange field.", "By the DFT code's own check, second variation's spin–orbit part may be off even in sign, through terms of higher order in the coupling or too coarse a k-mesh.", "The finest k-mesh has 5,832 points. The directions' energies are summed on it by tetrahedra, which have no smearing but converge more slowly with the k-mesh. The density, the spin and orbital moments and the elements' shares have a Gaussian smearing of 0.1 eV. The PAW data and the cutoff, of 429 eV, are the defaults of the DFT code."]}, "run_times": {"this_property": ["r²SCAN single point (6 atoms, 216 k-points, spin-polarised): 33 s on 4 vCPUs (Intel Xeon).", "NumPy and SciPy, dipolar sum over the spin density: 4 s on 4 vCPUs (Intel Xeon).", "r²SCAN single point with force-theorem magnetic anisotropy, continued from the converged state, 2 runs (6 atoms, 216 k-points, spin-polarised): 3.2 min (1,728-point k-mesh for the non-self-consistent bands) and 6.8 min (5,832-point k-mesh for the non-self-consistent bands) on 4 vCPUs (Intel Xeon).", "Together these used 42 vCPU-minutes."]}}